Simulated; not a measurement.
{"material": "A free film of cubic (fluorite, Fm-3m) CeO2 with (110) faces, 8 layers of cations thick, at +2% biaxial strain, bare", "series": ["A free film of cubic (fluorite, Fm-3m) CeO2 with (110) faces, 8 layers of cations thick, bare. What changes is the strain."], "method": "Plane-wave PAW DFT in VASP 6.6.1, with static nuclei and a 600 eV cutoff, on a neutral periodic film of Ce16O32 with 14 Å of vacuum and a dipole correction. It was cut from the crystal's r²SCAN+rVV10 structure (indexed on a cell of 5.427, 5.427 and 5.427 Å at 90.0°, 90.0° and 90.0°), with a face of 5.535 × 7.828 Å at 90.0°. Energies are on a 2×1 k-mesh that is shifted off Γ. Levels are on a 2×2 one with Γ, which can miss a band's edge, and so are HSE06's energies, as differences from r²SCAN+rVV10's. One-shot HSE06 is HSE06's energy and levels on r²SCAN+rVV10's orbitals, without self-consistency. There is no vibrational energy, substrate or electrode. The learned potential PET-MAD, with an electrostatic term of ours, relaxed 239 arrangements of a face on 1 cut between the layers of cations, with the inside held, and then 18 whole films. It also relaxed 1 start made from the forms that like films take at another thickness or strain, in a smaller cell or in a like compound. With steps from PET-MAD, r²SCAN+rVV10 relaxed 1 structure. No larger cell was searched, and no other phase unless this film or a like one fell into it. Every atom was free, with no symmetry. The other functionals' values are single points on that structure and on its crystal's. By our own marks, a film keeps its phase if at most a twentieth of its middle layers' bonds break, as few are new, and as vectors they lie within 0.35 Å of the crystal's on average. A bond that moves by over 1.2 Å counts as broken.", "known_errors": ["r²SCAN+rVV10's bare surface energies, as means over Wulff shapes, against 17 measured on oxides, nearly all by calorimetry on powders: 28% off on average (our mark is 25%), and 7 are too large in size; the changes between them are 79% off (mark 50%), and 37 of 49 go the right way. This missed our marks. The measurements disagree too: monoclinic ZrO2 has 3.45 J/m² by its heat of solution (Radha et al., 2009), and 1.93 by that of adsorbing water (Drazin and Castro, 2015).", "r²SCAN+rVV10's shifts of the outer atoms, against 18 from diffraction on TiO2, Al2O3, MgO and ZnO: 64% off on average (our mark is 40%), and 12 are too large in size; 16 of 18 have the right sign. This missed our marks.", "The crystals' ionisation energies in HSE06, one-shot or self-consistent, against 9 from photoemission on oxides and GaN: 7% off on average (our mark is 10%), and 3 are too large in size; the changes between them are 71% off (mark 50%), and 24 of 27 go the right way. This missed our marks.", "A search with twice the effort, from another seed, found a lower form, by over 0.02 J/m², in 0 of 40 bare films that keep their phase. The largest gain was 0.00 J/m², or 0% of their mean surface energy.", "The records give the forms so found, but a film with no such start may have missed as much.", "In PBEsol, Quantum ESPRESSO's energies for each area differ from VASP's by 1.1% on average, in 82 of our bare films.", "On average over the 20 of our bare CeO2 films that had both, one-shot HSE06 differs from self-consistent HSE06 by 1.1% in the energy for each area, -0.05 eV (-0.7%) in the ionisation energy and +1.02 eV (+32.1%) in the gap."], "thickness_at_the_crystal's_density_nm": 1.51, "r²SCAN+rVV10_phase": "Of the 96 bonds that its middle has as cut, it has broken 0, and it has made 0 new. As vectors they lie 0.07 Å from the crystal's. The coordination there is 7.9. So it keeps its phase.", "energies": {"about": "The film's energy over that of its crystal under the same strain, for the area of its two faces, so it's their mean.", "surface_energy_J_per_m2": {"r²SCAN+rVV10": 1.431, "r²SCAN": 1.22, "PBEsol": 1.156, "LDA": 1.336, "one-shot HSE06": 1.164, "HSE06": 1.169, "spread_as_percent_of_the_main_value": 19}, "the_compound's_usual_phase": "cubic (fluorite, Fm-3m)", "the_film's_energy_over_that_phase's_crystal_meV_per_cation": {"r²SCAN+rVV10": 512.6, "r²SCAN": 433.7, "PBEsol": 432.0, "LDA": 513.4, "one-shot HSE06": 440.6, "HSE06": 441.1}, "its_own_crystal's_part_of_that_meV_per_cation": {"r²SCAN+rVV10": 28.9, "r²SCAN": 21.3, "PBEsol": 41.0, "LDA": 61.6, "one-shot HSE06": 47.1, "HSE06": 45.8}}, "r²SCAN+rVV10_stress": {"about": "The film's stress beyond its crystal's, as the mean of its two faces. It's positive where a face would shrink, and x is along the cell's first axis.", "surface_stress_N_per_m": {"xx": -1.09, "yy": 3.44, "xy": 0.01}, "the_crystal's_own_GPa": {"xx": 7.11, "yy": 4.18, "xy": -0.02}}, "levels_eV": {"the_top's_vacuum_over_the_bottom's": {"r²SCAN+rVV10": 0.0, "r²SCAN": 0.0, "PBEsol": 0.0, "LDA": 0.0, "HSE06": 0.0}, "about_the_edges": "Against the vacuum beside each face. The film's own edges are its last filled and first empty levels, wherever in the film they lie. The crystal's edges are those of the bulk, placed by the mean potential at the middle layers' cations, so they leave out surface states and confinement.", "the_film's_own_edges": {"r²SCAN+rVV10": {"top": {"ionisation_energy": 5.17, "electron_affinity": 3.42}, "bottom": {"ionisation_energy": 5.17, "electron_affinity": 3.42}, "gap": 1.75}, "one-shot HSE06": {"top": {"ionisation_energy": 5.74, "electron_affinity": 1.68}, "bottom": {"ionisation_energy": 5.74, "electron_affinity": 1.68}, "gap": 4.06}, "HSE06": {"top": {"ionisation_energy": 5.7, "electron_affinity": 2.71}, "bottom": {"ionisation_energy": 5.7, "electron_affinity": 2.71}, "gap": 2.99}}, "the_crystal's_edges": {"r²SCAN+rVV10": {"top": {"ionisation_energy": 5.52, "electron_affinity": 3.42}, "bottom": {"ionisation_energy": 5.53, "electron_affinity": 3.43}, "gap": 2.1}, "one-shot HSE06": {"top": {"ionisation_energy": 6.05, "electron_affinity": 1.7}, "bottom": {"ionisation_energy": 6.05, "electron_affinity": 1.7}, "gap": 4.35}, "HSE06": {"top": {"ionisation_energy": 6.13, "electron_affinity": 2.73}, "bottom": {"ionisation_energy": 6.13, "electron_affinity": 2.73}, "gap": 3.4}}}, "r²SCAN+rVV10_structure": {"about": "Coordinations are Hoppe's effective ones, with their weighted bond lengths. An anion's charge is Bader's, with its hydrogens'. A face's anions are those down to 1.2 Å under its outer layer of cations.", "space_group_within_0.05_A": "Pmmn", "its_cut_leaves_two_like_faces": true, "the_crystal": {"coordination": 8.0, "bond_A": 2.365, "bader_charge_e": 2.39, "anions": ["8 O on 4 cations at 2.37 Å, -1.19 e"]}, "layers_of_cations_from_the_top": {"coordination": [5.8, 7.8, 7.9, 8.0, 8.0, 7.9, 7.8, 5.8], "bond_A": [2.282, 2.366, 2.363, 2.366, 2.366, 2.363, 2.366, 2.282], "bader_charge_e": [2.31, 2.38, 2.39, 2.39, 2.39, 2.39, 2.38, 2.31]}, "spacings_between_them_A": [1.59, 2.048, 1.798, 1.953, 1.798, 2.047, 1.591], "their_changes_from_the_crystal's_percent": [-15.6, 8.7, -4.5, 3.7, -4.5, 8.7, -15.5], "each_face's_anions_and_any_foreign_ones_inside": {"top": ["4 O on 3 cations at 2.32 Å, -1.16 e"], "bottom": ["4 O on 3 cations at 2.32 Å, -1.16 e"]}, "cell_A": [[5.535, 0.0, 0.0], [0.0, 7.828, 0.0], [0.0, 0.0, 27.1]], "fractional_positions": {"O": "0.2665 0.5012 0.7417; 0.2665 0.9994 0.7417; 0.7340 0.0012 0.7417; 0.7341 0.4993 0.7417; 0.2505 0.2502 0.6740; 0.7491 0.7502 0.6740; 0.2503 0.7502 0.6737; 0.7493 0.2502 0.6737; 0.7489 0.9998 0.6044; 0.2513 0.4998 0.6044; 0.2513 0.0004 0.6044; 0.7489 0.5004 0.6044; 0.2492 0.7500 0.5347; 0.7503 0.2499 0.5347; 0.2493 0.2500 0.5346; 0.7503 0.7500 0.5346; 0.2502 0.9997 0.4654; 0.7491 0.4998 0.4654; 0.2502 0.4999 0.4654; 0.7491 0.0000 0.4654; 0.7511 0.7496 0.3956; 0.2485 0.2496 0.3956; 0.7510 0.2498 0.3956; 0.2486 0.7498 0.3955; 0.2487 0.4994 0.3262; 0.7498 0.9995 0.3262; 0.2486 0.9995 0.3261; 0.7499 0.4996 0.3261; 0.2334 0.7492 0.2583; 0.7658 0.2494 0.2583; 0.2335 0.2497 0.2583; 0.7657 0.7498 0.2583", "Ce": "0.5007 0.2504 0.7366; 0.4993 0.7504 0.7366; 0.9999 0.0002 0.6780; 0.0000 0.5001 0.6780; 0.5000 0.7501 0.6024; 0.4998 0.2501 0.6024; 0.9998 0.0000 0.5360; 0.9998 0.5000 0.5360; 0.4997 0.2498 0.4640; 0.4997 0.7498 0.4640; 0.9996 0.9997 0.3976; 0.9996 0.4997 0.3976; 0.4995 0.7495 0.3221; 0.4995 0.2495 0.3221; 0.9992 0.9994 0.2634; 0.9996 0.4994 0.2634"}}, "run_times": ["a crystal's r²SCAN+rVV10 relaxation in VASP, with steps from PET-MAD, 2 runs (12 atoms): 352 to 475 s each on 16 vCPUs (AMD EPYC, Intel Xeon).", "a search of the faces with the learned potential PET-MAD, 2 runs (48 atoms): 178 to 258 s each on 16 vCPUs (AMD EPYC).", "a film's r²SCAN+rVV10 relaxation in VASP, with steps from PET-MAD (48 atoms): 1,300 s on 16 vCPUs (AMD EPYC).", "relaxations with the learned potential PET-MAD (48 atoms): 42 s on 8 vCPUs (AMD EPYC).", "a film's single points in VASP, in r²SCAN+rVV10, r²SCAN, PBEsol and the LDA, with Bader's charges by critic2 (48 atoms): 1,142 s on 16 vCPUs (AMD EPYC).", "a film's one-shot HSE06 single point in VASP, after one in r²SCAN+rVV10 (48 atoms): 1,374 s on 16 vCPUs (AMD EPYC).", "a film's HSE06 single point in VASP, after one in r²SCAN+rVV10 (48 atoms): 8,496 s on 32 vCPUs (AMD EPYC).", "a crystal's single points in VASP, in r²SCAN+rVV10, r²SCAN, PBEsol and the LDA, with Bader's charges by critic2, 2 runs (12 atoms): 156 to 189 s each on 8 vCPUs (AMD EPYC).", "a crystal's one-shot HSE06 single point in VASP, after one in r²SCAN+rVV10, 3 runs (12 atoms): 146 to 158 s each on 8 vCPUs (AMD EPYC).", "a crystal's HSE06 single point in VASP, after one in r²SCAN+rVV10, 2 runs (12 atoms): 1,285 to 1,293 s each on 16 vCPUs (AMD EPYC).", "a crystal's single points in VASP, in r²SCAN+rVV10, r²SCAN, PBEsol and the LDA, with Bader's charges by critic2 (12 atoms): 230 s on 16 vCPUs (AMD EPYC).", "a crystal's HSE06 single point in VASP, after one in r²SCAN+rVV10 (12 atoms): 1,043 s on 32 vCPUs (AMD EPYC)."]}